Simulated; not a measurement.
{"formula": "Ca2Cu2Sn", "space_group": "Immm", "property": "relaxed structure and formation energy", "method": {"name": "r²SCAN", "program": "dft", "known_error": "On alloys and other crystals with few anions or none in our tests, it missed measured formation enthalpies by 0.05 eV per atom and volumes by 1.5% on average. Its competing phases and elements may have used any of our builds. Put on one zero, their energies agreed within 0.13 meV per atom in nine of ten, but about one magnetic run in fifty ended in another state."}, "notes": ["A learned potential took the relaxation's first steps, and DFT finished it. No distortion of lower symmetry was looked for, except any that an order of spins or orbitals brings, so the crystal may be unstable against one.", "The values with spin–orbit coupling rest on a further run, with no atom moved. All the others leave it out.", "The hull is built from a list of measured and predicted phases of these elements, in the same method. Most of those were relaxed by a learned potential and then loosely by DFT, which in a few left the potential's cell as it was.", "In our tests the cohesive energies of 22 transition metals missed by 0.4 eV per atom on average, and a compound carries its elements' errors in proportion.", "The states at the Fermi level are averaged over about 0.1 eV.", "The formation energy is relative to fcc Ca, fcc Cu and grey Sn.", "r²SCAN puts grey tin, the reference for Sn, about 0.1 eV per atom too far below white tin, the metal (against the real difference in Mehl et al., arXiv:2010.07168). So a metal's formation energy can be about 0.1 eV too high for each Sn atom, as our fit to measured intermetallics also finds, with a wide scatter. That changes its energy above the hull only where elemental Sn is a competing phase."], "structure": {"cell": {"a": 4.456, "b": 5.624, "c": 8.726}, "sites": [["Ca", "4i", 0, 0, 0.2997], ["Cu", "4g", 0, 0.2813, 0], ["Sn", "2b", 0, 0.5, 0.5]], "relaxed_in": "r²SCAN", "before_relaxation": {"source": "a calculated one from the Alexandria database", "space_group": "Immm", "cell": {"a": 4.456, "b": 5.758, "c": 8.743}, "sites": [["Ca", "4i", 0, 0, 0.2987], ["Cu", "4g", 0, 0.2851, 0], ["Sn", "2b", 0, 0.5, 0.5]]}}, "values": {"formation_energy_eV_per_atom": -0.389, "energy_above_hull_meV_per_atom": 71, "cohesive_energy_eV_per_atom": 3.43, "band_gap_eV": 0.0, "states_at_fermi_level_per_eV_per_atom": 0.29, "unenhanced_sommerfeld_coefficient_mJ_per_K2_per_mol_of_atoms": 0.68, "density_g_per_cm3": 4.95, "volume_Å3_per_atom": 21.87, "magnetic_order": "none", "formation_energy_with_spin_orbit_eV_per_atom": -0.389, "band_gap_with_spin_orbit_eV": 0.0, "states_at_fermi_level_with_spin_orbit_per_eV_per_atom": 0.29, "dimensions_of_bonding": 3, "is_polar": false, "nearest_neighbours_Å": {"Cu–Cu": 2.46, "Cu–Sn": 2.73, "Ca–Cu": 3.06}, "neighbours": {"Ca": "6 Cu (2 at 3.06 and 4 at 3.09 Å), 4 Sn (2 at 3.31 and 2 at 3.44 Å) and 5 Ca (1 at 3.50 and 4 at 3.69 Å)", "Cu": "2 Cu at 2.46 and 3.16 Å, 2 Sn at 2.73 Å and 6 Ca (2 at 3.06 and 4 at 3.09 Å)", "Sn": "4 Cu at 2.73 Å and 8 Ca (4 at 3.31 and 4 at 3.44 Å) [distorted icosahedron]"}, "lowest_mixture_of_other_formulas": [{"formula": "Ca2Sn", "space_group": "Pnma", "share_of_atoms": 0.6, "formation_energy_eV_per_atom": -0.766, "structure_is_from": "the Materials Project"}, {"formula": "Cu", "share_of_atoms": 0.4}], "energy_above_that_mixture_meV_per_atom": 71}, "notes_on_the_results": {"notes": ["Another structure of this formula, one from Alexandria in space group C2/c, lies 2 meV per atom below the crystal, which counts as a tie, and has nearly the same volume.", "No lower state came from starting with parallel spins.", "Its electrons could fill whole bands, but these overlap the next by at least 0.76 eV."]}, "run_times": {"relaxation_and_ground_state": ["The learned potential PET-MAD, first guess at the structure, which DFT may not use (5 atoms): 16 s on 4 vCPUs (Intel Xeon).", "r²SCAN single point, 5 runs (5 atoms): from 7 s (300 k-points, light settings) to 16 s (864 k-points) on 4 vCPUs, summing to 61 s.", "r²SCAN relaxation (5 atoms, 432 k-points, 4 steps): 21 s on 4 vCPUs (Intel Xeon).", "r²SCAN single point with band energies (5 atoms, 480 k-points, bands at 322 k-points): 25 s on 4 vCPUs (Intel Xeon).", "r²SCAN single point with density of states (5 atoms, 245 k-points, 1,960-point k-mesh for the density of states): 16 s on 4 vCPUs (Intel Xeon).", "r²SCAN+SOC single point with density of states (5 atoms, 245 k-points, 1,960-point k-mesh for the density of states): 27 s on 16 vCPUs (AMD EPYC).", "Together these used 16 vCPU-minutes."]}}